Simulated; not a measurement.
{"formula": "Ba4LaO5", "space_group": "I4", "property": "surface energy and work function", "of": {"face": "(1 0 1)", "terminations": ["Ba, with O at 0.59 Å, Ba at 0.92 Å, O at 1.42 Å and La at 1.89 Å beneath it as cut", "O, with Ba at 0.32 Å and O at 0.91 Å beneath it as cut"]}, "method": {"name": "r²SCAN on a slab", "program": "dft", "known_error": "In our r²SCAN tests, work functions were 0.2 eV too low on average and up to 0.7 (37 faces of 16 crystals), and five elements' mean surface energies within 21% of measurement; compounds' are untested."}, "notes": ["The surface stress is rough: in our test on one face of a metal, it went from 0.8 to 1.9 N/m with the mesh and the thickness.", "The cut breaks 18.2 Ba–O (2.74 to 2.98 Å) and 2.3 La–O (2.96 Å) bonds per nm², for the two new faces together.", "The slab's two sides differ, so its energy and stress are their means, and any pair of numbers is in the order of the terminations.", "The slab is bare and stoichiometric. A learned potential (PET-OMat) chose its cut and starting positions, from which r²SCAN relaxed it, with its middle held. A reconstruction may have been missed, and no other thickness was tried."], "caution": "Some of these results are doubtful; see the notes after them.", "values": {"mean_surface_energy_J_per_m2": 0.5, "work_function_eV": [2.38, 2.26], "mean_tensile_surface_stress_averaged_over_directions_N_per_m": 0.2, "outer_atoms_move_out_from_slab_middle_A": [{"Ba": 0.63}, {"O": -0.56}]}, "structure": {"cell": {"a": 8.622, "c": 5.458}, "sites": [["Ba", "8c", 0.1005, 0.3004, 0], ["La", "2a", 0, 0, 0.4885], ["O", "2a", 0, 0, 0.0305], ["O", "8c", 0.0921, 0.2715, 0.4995]], "relaxed_in": "r²SCAN", "starting_structure": "a calculated one from the Alexandria database", "slab": {"atoms": 30, "thickness_A": 13.8, "surface_cell": {"a": 6.68, "b": 6.68, "gamma": 80.4}}}, "ground_state": {"method": "r²SCAN", "program": "dft", "energy_above_hull_meV_per_atom": 28, "magnetic_order": "none"}, "notes_on_the_results": {"notes": ["Those differ slightly, which adds to the error of any difference between the runs, and can by itself fail a check.", "Relaxing moves Ba atoms by up to 1.4 Å, so the values are of a face that has rearranged, and may no longer end as it was cut.", "Another cut of this face gives 0.53 J/m², as the mean of its two sides."]}, "run_times": {"this_property": ["The learned potential PET-OMat, first guess at the structure, which DFT may not use (10 atoms): 12 s on 4 vCPUs (AMD EPYC).", "The learned potential PET-OMat, screening and relaxations of candidate slabs, 3 runs (at most 112 atoms): from 39 s (1 face) to 5.0 min (14 faces) on 16 vCPUs (AMD EPYC), summing to 6.6 min.", "r²SCAN relaxation in a fixed cell, 3 runs (cell with vacuum): from 94 s (30 atoms, 49 k-points, 6 steps) to 2.6 min (60 atoms, 18 k-points, 7 steps) on 16 vCPUs (AMD EPYC), summing to 5.8 min.", "r²SCAN single point, 3 runs (cell with vacuum): from 99 s (30 atoms, 100 k-points) to 2.2 min (30 atoms, 81 k-points) on 16 vCPUs (AMD EPYC), summing to 5.9 min.", "r²SCAN single point, 2 runs (10 atoms): 88 s (1,215 k-points) and 90 s (960 k-points) on 4 vCPUs (AMD EPYC 9R45).", "r²SCAN single point, 3 runs: from 44 s (10 atoms, 1,100 k-points) to 3.0 min (60 atoms, 45 k-points, cell with vacuum) on 16 vCPUs (AMD EPYC), summing to 5.1 min.", "r²SCAN relaxation in a fixed cell (30 atoms, 36 k-points, cell with vacuum, 8 steps): 37 s on one H100 GPU.", "Together these used 6.5 vCPU-hours and 37 s of an H100.", "These runs were for 4 cuts of its faces together."]}}